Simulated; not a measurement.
{"compound": "V2(C8H6)(C5H5)2", "formula": "C18H16V2", "g_per_mol": 334.2, "ligands_with_charges_guessed_from_their_bond_lengths": {"C8H6": "C1=CC2=CC=CC2=C1, bound by 8 C to 2 metal atoms", "C5H5": "c1cc[cH-]c1, bound by 5 C"}, "crystal": "The start is a measured structure (at 150 K, Jones and O'Hare, 2003, doi:10.1039/b306688f; COD 7103893). As it's used here, it's in P2_1/c and is made of molecules, with 4 C18H16V2 in a primitive cell.", "method": "Plane-wave PAW DFT in VASP 6.6.1, at 520 eV, without spin–orbit coupling. rev-vdW-DF2 relaxed the crystal, with its cell and in its starting symmetry unless a mode at Γ proved clearly unstable, and the free molecule. r²SCAN-D4, r²SCAN+rVV10 and, in all but the dearest crystals, PBE0-D4 are single points on those structures. The compound is taken to stay this crystal and to evaporate whole: melting, other crystal forms, the loss of a ligand and decomposition weren't calculated, so a value doesn't show that it can be sublimed. Each molecule is in a cube that keeps it over 9 Å from its images, with a dipole correction. The crystal's k-mesh is 2×2×1 for its energies, in a primitive cell of 7.7×11.2×15.7 Å, and repeats over at least 10.5 Å for its relaxation. PBE0's exact exchange is cut off at 7 Å in both phases. No larger or smaller molecule was tried in the vapour. Its vibrations weren't calculated, so it has no vapour pressure, and the crystal's stability is untested.", "known_errors": ["In a check against measurements, rev-vdW-DF2 met our marks for enthalpies and temperatures, but missed our mark for changes between like compounds. They're mostly halides, carbonyls, cyclopentadienyls and β-diketonates, with no amide or alkoxide. Some vibrations, single points and gases' shapes were redone after its first scores.", "On 69 measured crystals the enthalpy's mean error was 13% in rev-vdW-DF2, 13% in r²SCAN-D4, 19% in r²SCAN+rVV10 and 11% in PBE0-D4, with biases of +8%, +3%, +17% and +3%. Part of that is the measurements', as two of one compound differ by 13% on average, in the 39 that have several. In rev-vdW-DF2 the change between 92 like pairs was off by 14 kJ/mol (81% of its mean size), with the right sign in 40 of the 53 changes of 10 kJ/mol or more.", "On 29, the kelvins at which a measured pressure is reached were off by 8%, 12%, 8% and 12%, in that order of methods, and the pressures by a mean 1.0, 1.6, 1.0 and 1.7 powers of ten. For the 16 metal-organics, hypothetical packings included, log10 of the calculated pressure over the measured one averaged +1.2, +1.9, +0.1 and +2.4, and 9 M(acac)3's entropies of sublimation were 12 to 20% too high, which r²SCAN+rVV10's high enthalpies offset.", "Hypothetical packings were off by 24% in 25 enthalpies and 15% in 6 temperatures, in rev-vdW-DF2. The worst temperature, ZrBr4's, was off by -44%.", "A second DFT program, our DFT code, repeated 44 early crystals' static energies on the same structures. It differed by a mean 1.5% in r²SCAN+rVV10, but was always lower in rev-vdW-DF2: by 4 to 7% for compounds with carbon, and by up to 18% for halides.", "In small crystals, 680 eV (six tested) or finer grids (five) moved the static energies by 0.6% at most. Another 3 Å on the least vacuum and the mesh's least repeat (eleven) moved them by up to 0.3%, or 2% in SbI3. A larger cell for the vibrations moved six crystals' entropies by up to 1.6%, and their lowest optical modes by up to 7%, but in 39 whose first cell had forces of over 0.04 eV/Å it moved the entropy by up to 6%, and in 17 of those a low mode by 10 to 58%. ", "For a random 30 early molecules of over 35 atoms, a longer search of the gas's shapes, from another seed, gained at most 0.6 kJ/mol (0.3% of the static energy). "], "spin": {"net_unpaired_electrons": "0 (opposed spins)", "about": "The lowest that a first search found in r²SCAN, for the molecule in its starting shape. It's held in both phases, with the crystal's molecules parallel. The others may differ in a metal's own spin, and so needn't be a ladder of couplings. A second search started with some metals' moments reversed or lowered, and the others are the lowest from both.", "others_in_kJ_per_mol_above_it": {"2": 45, "4": 78, "0": 123, "6": 123}}, "sublimation": [{"change": "V2(C8H6)(C5H5)2, crystal → V2(C8H6)(C5H5)2, gas", "static_energy_kJ_per_mol": {"rev-vdW-DF2": 129.4, "r²SCAN-D4": 114.7, "r²SCAN+rVV10": 135.3, "PBE0-D4": 113.1, "range": "22.2 kJ/mol, 18% of their mean size"}, "enthalpy_at_298_K_kJ_per_mol_guessed_as_2RT_less": {"rev-vdW-DF2": 124.4, "r²SCAN-D4": 109.8, "r²SCAN+rVV10": 130.3, "PBE0-D4": 108.2, "range": "22.1 kJ/mol, 19% of their mean size"}}], "parts_of_the_first_static_energy_kJ_per_mol": {"parting_the_rigid_molecules_in_rev-vdW-DF2": 131.4, "their_relaxing_in_the_gas_in_rev-vdW-DF2": -2.0, "the_D4_term_of_r²SCAN-D4": 74.6, "the_D4_term_of_PBE0-D4": 122.9}, "in_rev-vdW-DF2": {"mean_bonds_Å": {"measured": {"V–C": 2.27, "V to V (bridged, and perhaps no bond)": 2.538}, "relaxed_crystal": {"V–C": 2.26, "V to V (bridged, and perhaps no bond)": 2.502}, "gas": {"V–C": 2.26, "V to V (bridged, and perhaps no bond)": 2.502}}, "crystal": {"density_g_per_cm3": 1.667, "short_contacts_between_molecules_Å": {"C···H": 2.56, "H···H": 2.18, "C···C": 3.41, "V···C": 4.15}, "space_group": "P2_1/c", "hall_symbol": "-P 2ybc", "cell_Å_and_degrees": [15.727, 7.692, 11.248, 90.0, 101.82, 90.0], "fractional_sites": "V 0.3258 0.5685 0.5767; V 0.1777 0.6449 0.4588; C 0.4667 0.6085 0.6712; C 0.4126 0.6433 0.7559; C 0.4472 0.7333 0.5761; C 0.3593 0.7895 0.7131; C 0.3811 0.8449 0.6018; C 0.2090 0.9158 0.3983; C 0.1376 0.8484 0.3123; C 0.1829 0.9321 0.5123; C 0.0673 0.8234 0.3731; C 0.0952 0.8755 0.4964; C 0.3533 0.2844 0.5901; C 0.0929 0.4135 0.3963; C 0.3327 0.3323 0.4652; C 0.2832 0.3276 0.6481; C 0.1672 0.4145 0.3416; C 0.1185 0.4097 0.5249; C 0.2425 0.3863 0.4385; C 0.2115 0.3835 0.5534; H 0.5131 0.5020 0.6774; H 0.4114 0.5674 0.8373; H 0.4762 0.7396 0.4962; H 0.3119 0.8483 0.7594; H 0.3545 0.9572 0.5486; H 0.2713 0.9523 0.3783; H 0.1382 0.8189 0.2176; H 0.2221 0.9849 0.5952; H 0.0039 0.7698 0.3329; H 0.0556 0.8727 0.5654; H 0.4167 0.2387 0.6384; H 0.0263 0.4305 0.3464; H 0.3756 0.3206 0.4010; H 0.2816 0.3090 0.7433; H 0.1658 0.4176 0.2445; H 0.0756 0.4120 0.5892"}, "gas": {"V2(C8H6)(C5H5)2": {"search": "The learned potential OrbMol-v2 relaxed 16 shaken starts, with any groups turned, and no other isomer tried. DFT relaxed the shape that it has in the crystal's start, and the potential's lowest. They ended within 0.3 kJ/mol.", "ligand_atoms_at_bonding_distance": "V has 10 C (×2)", "dipole_D_in_r²SCAN": 1.0, "structure_Å": "V 0.267 -0.861 0.868; V -0.258 0.818 -0.912; C 0.383 0.628 2.604; C 1.386 -0.359 2.801; C -0.890 -0.020 2.640; C 0.738 -1.615 2.959; C -0.667 -1.407 2.862; C -0.986 2.787 -1.781; C -1.831 2.465 -0.684; C 0.336 2.975 -1.285; C -1.033 2.452 0.492; C 0.310 2.766 0.121; C 0.797 -2.893 0.083; C -0.185 -0.005 -2.996; C 1.718 -1.933 -0.422; C -0.538 -2.547 -0.281; C 1.096 -0.095 -2.375; C -1.159 -0.714 -2.239; C 0.971 -1.049 -1.291; C -0.446 -1.434 -1.205; H 0.560 1.693 2.506; H 2.460 -0.186 2.816; H -1.863 0.455 2.542; H 1.233 -2.573 3.100; H -1.433 -2.176 2.928; H -1.292 2.849 -2.823; H -2.897 2.254 -0.737; H 1.213 3.218 -1.880; H -1.401 2.291 1.500; H 1.163 2.857 0.788; H 1.060 -3.703 0.762; H -0.410 0.628 -3.854; H 2.794 -1.935 -0.269; H -1.438 -3.096 -0.015; H 2.015 0.365 -2.731; H -2.219 -0.785 -2.466"}}}, "run_times": ["r²SCAN single point on a molecule, to choose its spin, in VASP, 7 runs (36 atoms): 122 to 373 s each on 16 vCPUs (AMD EPYC, Intel Xeon).", "rev-vdW-DF2 relaxation of a crystal and its cell in VASP (144 atoms): 3,545 s on 16 vCPUs (AMD EPYC).", "single points on a crystal, up to r²SCAN+rVV10, in VASP (144 atoms): 909 s on 16 vCPUs (Intel Xeon).", "single points on a crystal, up to PBE0, in VASP (144 atoms): 4,459 s on 32 vCPUs (Intel Xeon).", "rev-vdW-DF2 single point on a molecule in its crystal's shape, in VASP (36 atoms): 226 s on 16 vCPUs (AMD EPYC).", "a search of a molecule's shapes, with the learned potential OrbMol-v2 (36 atoms): 130 s on 8 vCPUs (AMD EPYC).", "rev-vdW-DF2 relaxation of a molecule in VASP, 2 runs (36 atoms): 1,664 to 1,927 s each on 16 vCPUs (AMD EPYC, Intel Xeon).", "single points on a molecule, up to r²SCAN+rVV10, in VASP (36 atoms): 600 s on 16 vCPUs (Intel Xeon).", "single points on a molecule, up to PBE0, in VASP (36 atoms): 1,234 s on 16 vCPUs (Intel Xeon)."]}